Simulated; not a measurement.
{"material": "amorphous Zn₁O₀.₇₃N₀.₁₈ on 4H-SiC", "family": "amorphous insulators on GaN and silicon carbide", "design": {"channel": "4H-SiC", "host": "Zn", "guest": null, "share": 0.3, "nitrogen": 0.2}, "what": "one cell of amorphous Zn₁O₀.₇₃N₀.₁₈", "formula": "Zn77N14O56", "method": "Quenched from the melt with the learned potential PET-MAD, which also gave the vibrations, and relaxed with its cell in r²SCAN (our DFT code). The gap with vibrations is from one snapshot, so its difference from the gap at rest is noisy. A gap is at Γ. It passes over one filled level for every 20 anions, and up to as many empty ones that are spread over fewer than ten atoms. The optical permittivity is from r²SCAN in VASP.", "check_against_measurements": {"summary": "Barriers for holes were compared with 18 photoemission values from three groups, mostly of simple oxides on GaN. A change of insulator within one group's values was 0.63 eV off, against 1.03 eV for predicting no change, but among the metal oxides alone it was hardly better than predicting no change. Barriers for electrons failed the same check (1.6 eV off, no better than no change), and oxynitrides, the interface's own dipole and the other properties are unchecked.", "properties": {"barrier for holes": {"bar": "missed, with an error in a change of 0.63 eV, where 0.5 was allowed and predicting no change gives 1.03", "least_change_taken_as_resolved": "0.65 eV"}}, "failed": {"barrier for electrons": "an error in a change of 1.63 eV, against a bar of 0.50 and 1.60 for predicting no change"}}, "known_limit": "Against 12 measured cases on GaN and SiC, ten of this method's conduction edges were within about 0.8 eV, as often high as low. MgO's was about 3 eV too low, and that of an oxide of Al and Ti 1.5 eV too high. So a change in the barrier for electrons between insulators was no better than predicting none.", "caveats": ["By our own rule, a cell is partly crystallised if its cations' strongest Bragg peak is over half a perfect crystal's. Glassy ones have 0.15 to 0.4 of it, and some lie between.", "The hybrid's gaps of these glasses can miss those of real films by about 2 eV either way. Silica's is 9.9 eV against a measured 8.9 (Afanas'ev and Stesmans, 2000), and MgO's barriers on GaN are 2.3 eV for holes and 0.1 for electrons, against a measured 1.2 and 2.8 (Supardan and colleagues, 2019)."], "quench_ps": 15.6, "partly_crystallised": false, "density_g_cm3": 4.969, "optical_permittivity_zz": 5.036, "gap_ev": {"r2scan": 0.898, "hse06": 1.883, "dielectric_dependent_pbe0": 2.179, "dielectric_dependent_pbe0_with_vibrations": 2.066}, "cations": {"Zn": {"anions_around": 3.584, "median_bond_angstrom": 1.966}}, "largest_force_left_ev_angstrom": 0.018, "structure_from_learned_potential": {"lattice_angstrom": [[12.721, 0.0, 0.0], [0.0, 12.721, 0.0], [0.0, 0.0, 12.721]], "sites_fractional": [["O", 0.252, 0.0434, 0.7036], ["N", 0.41, 0.6995, 0.2564], ["Zn", 0.9772, 0.2149, 0.1905], ["N", 0.5004, 0.4496, 0.2952], ["Zn", 0.5087, 0.2201, 0.1661], ["N", 0.5351, 0.028, 0.6419], ["Zn", 0.8756, 0.0831, 0.5698], ["Zn", 0.3279, 0.8513, 0.536], ["Zn", 0.5135, 0.6396, 0.5452], ["Zn", 0.9279, 0.0955, 0.9955], ["Zn", 0.6588, 0.7828, 0.3455], ["O", 0.9816, 0.795, 0.2332], ["O", 0.425, 0.0265, 0.8815], ["O", 0.1916, 0.2947, 0.6218], ["Zn", 0.116, 0.993, 0.6349], ["Zn", 0.3518, 0.3124, 0.0182], ["N", 0.1798, 0.9126, 0.5223], ["O", 0.7527, 0.6923, 0.2278], ["Zn", 0.5839, 0.3784, 0.9573], ["Zn", 0.265, 0.6478, 0.2808], ["O", 0.087, 0.1539, 0.4518], ["O", 0.2426, 0.071, 0.0675], ["O", 0.6395, 0.0748, 0.0506], ["Zn", 0.4155, 0.0492, 0.3737], ["Zn", 0.7508, 0.2059, 0.8437], ["Zn", 0.5662, 0.9379, 0.5235], ["Zn", 0.1443, 0.5645, 0.7351], ["O", 0.6152, 0.1567, 0.8067], ["O", 0.3339, 0.1133, 0.4932], ["Zn", 0.0039, 0.2, 0.7929], ["Zn", 0.3818, 0.0278, 0.6103], ["O", 0.1026, 0.5141, 0.0389], ["Zn", 0.0906, 0.1898, 0.6014], ["O", 0.1238, 0.2708, 0.2417], ["N", 0.8279, 0.0931, 0.4262], ["O", 0.4378, 0.6508, 0.9141], ["Zn", 0.2701, 0.8928, 0.7706], ["Zn", 0.739, 0.5401, 0.9434], ["O", 0.576, 0.6932, 0.668], ["Zn", 0.6244, 0.3774, 0.2638], ["O", 0.9954, 0.7246, 0.58], ["Zn", 0.7132, 0.9715, 0.9573], ["Zn", 0.3592, 0.0419, 0.1651], ["O", 0.6989, 0.8725, 0.4819], ["Zn", 0.1134, 0.4228, 0.5826], ["Zn", 0.2288, 0.4308, 0.3645], ["O", 0.9845, 0.958, 0.0347], ["O", 0.3727, 0.4837, 0.0421], ["Zn", 0.9652, 0.7548, 0.7266], ["O", 0.4818, 0.4874, 0.5603], ["O", 0.3245, 0.3276, 0.414], ["Zn", 0.0619, 0.5758, 0.3951], ["Zn", 0.2721, 0.6249, 0.5213], ["Zn", 0.1365, 0.4133, 0.9304], ["O", 0.6312, 0.9069, 0.8302], ["Zn", 0.5227, 0.1731, 0.6847], ["O", 0.381, 0.8636, 0.6842], ["O", 0.0141, 0.7264, 0.0055], ["Zn", 0.4511, 0.4201, 0.4341], ["Zn", 0.369, 0.7826, 0.1406], ["N", 0.7665, 0.833, 0.9944], ["O", 0.4991, 0.2573, 0.0144], ["O", 0.8092, 0.7607, 0.7202], ["O", 0.2264, 0.7125, 0.1297], ["N", 0.6377, 0.5075, 0.0532], ["Zn", 0.3737, 0.5114, 0.8798], ["O", 0.8829, 0.4871, 0.9166], ["Zn", 0.7021, 0.562, 0.1751], ["Zn", 0.5106, 0.5766, 0.0205], ["O", 0.8887, 0.2266, 0.0679], ["Zn", 0.1834, 0.1818, 0.9752], ["Zn", 0.8925, 0.6891, 0.2892], ["Zn", 0.5986, 0.9984, 0.1818], ["Zn", 0.913, 0.837, 0.9673], ["Zn", 0.204, 0.0409, 0.4363], ["N", 0.998, 0.0915, 0.6695], ["O", 0.295, 0.2419, 0.8745], ["Zn", 0.1521, 0.3974, 0.1574], ["O", 0.6047, 0.6569, 0.4096], ["O", 0.1957, 0.3191, 0.0357], ["Zn", 0.3829, 0.4359, 0.2002], ["Zn", 0.278, 0.2334, 0.29], ["Zn", 0.7254, 0.2046, 0.0836], ["O", 0.4267, 0.2786, 0.6591], ["Zn", 0.995, 0.585, 0.952], ["Zn", 0.7176, 0.6325, 0.6852], ["Zn", 0.2301, 0.3299, 0.7667], ["O", 0.2398, 0.4761, 0.8263], ["Zn", 0.9041, 0.9974, 0.7738], ["O", 0.2653, 0.077, 0.2936], ["Zn", 0.7672, 0.847, 0.6099], ["O", 0.4085, 0.9147, 0.097], ["Zn", 0.9422, 0.4168, 0.7699], ["Zn", 0.481, 0.4177, 0.6911], ["Zn", 0.1481, 0.0784, 0.1852], ["Zn", 0.3241, 0.2543, 0.5492], ["Zn", 0.9707, 0.0833, 0.3749], ["N", 0.2101, 0.8796, 0.9019], ["Zn", 0.5079, 0.5978, 0.3009], ["O", 0.7748, 0.5615, 0.5704], ["Zn", 0.5336, 0.1251, 0.9384], ["O", 0.8739, 0.2849, 0.8096], ["Zn", 0.0825, 0.7417, 0.1379], ["O", 0.4869, 0.0873, 0.2394], ["O", 0.058, 0.6542, 0.8142], ["O", 0.7959, 0.9913, 0.6624], ["O", 0.0612, 0.1199, 0.9111], ["O", 0.0757, 0.338, 0.8138], ["O", 0.3689, 0.281, 0.1799], ["Zn", 0.4936, 0.9251, 0.7695], ["Zn", 0.2436, 0.5668, 0.08], ["Zn", 0.6661, 0.0236, 0.7318], ["O", 0.716, 0.3007, 0.9655], ["Zn", 0.7424, 0.82, 0.1377], ["Zn", 0.125, 0.7596, 0.8988], ["Zn", 0.3238, 0.9458, 0.977], ["O", 0.9974, 0.4912, 0.6544], ["Zn", 0.9227, 0.59, 0.5573], ["Zn", 0.0904, 0.9699, 0.9172], ["O", 0.0933, 0.4232, 0.4314], ["O", 0.6856, 0.63, 0.8382], ["O", 0.1716, 0.6741, 0.4067], ["Zn", 0.8834, 0.4427, 0.3313], ["O", 0.2173, 0.5311, 0.6107], ["Zn", 0.7231, 0.7791, 0.8574], ["O", 0.9094, 0.2978, 0.3129], ["N", 0.4406, 0.9183, 0.442], ["O", 0.8202, 0.0686, 0.886], ["N", 0.9148, 0.5782, 0.3873], ["Zn", 0.7531, 0.9763, 0.3705], ["O", 0.5058, 0.4418, 0.8352], ["Zn", 0.055, 0.2857, 0.3795], ["O", 0.6774, 0.2407, 0.2287], ["O", 0.9835, 0.8782, 0.823], ["Zn", 0.4315, 0.7991, 0.3608], ["O", 0.7354, 0.474, 0.3025], ["Zn", 0.9714, 0.9346, 0.1845], ["Zn", 0.7293, 0.5656, 0.4302], ["N", 0.6882, 0.904, 0.2553], ["Zn", 0.5315, 0.6585, 0.8026], ["N", 0.0085, 0.0685, 0.2334], ["N", 0.2413, 0.4996, 0.2341], ["O", 0.3844, 0.7097, 0.4958], ["Zn", 0.7841, 0.2044, 0.3324], ["Zn", 0.3251, 0.1159, 0.8099], ["Zn", 0.0999, 0.7894, 0.4995], ["Zn", 0.8662, 0.3411, 0.9631]]}, "structure_after_r2scan": {"lattice_angstrom": [[12.657, 0.146, -0.113], [0.146, 12.832, 0.112], [-0.113, 0.112, 12.608]], "sites_fractional": [["O", 0.2435, 0.0434, 0.7029], ["N", 0.4145, 0.6972, 0.2568], ["Zn", 0.9733, 0.2218, 0.1888], ["N", 0.5089, 0.4444, 0.2891], ["Zn", 0.5148, 0.2294, 0.1753], ["N", 0.5328, 0.0289, 0.6419], ["Zn", 0.8708, 0.0879, 0.5685], ["Zn", 0.3265, 0.8516, 0.5328], ["Zn", 0.5196, 0.6472, 0.5408], ["Zn", 0.9277, 0.0927, 0.9988], ["Zn", 0.6622, 0.7886, 0.352], ["O", 0.9961, 0.8004, 0.2444], ["O", 0.4231, 0.0213, 0.8816], ["O", 0.1934, 0.2903, 0.6238], ["Zn", 0.1078, 0.9871, 0.6307], ["Zn", 0.3495, 0.3083, 0.0199], ["N", 0.1761, 0.9101, 0.5204], ["O", 0.7678, 0.7126, 0.2436], ["Zn", 0.5661, 0.3451, 0.9091], ["Zn", 0.2724, 0.645, 0.2839], ["O", 0.0843, 0.1519, 0.4531], ["O", 0.2381, 0.0677, 0.0656], ["O", 0.6397, 0.0735, 0.0466], ["Zn", 0.414, 0.0508, 0.3733], ["Zn", 0.749, 0.2054, 0.8374], ["Zn", 0.5633, 0.9405, 0.5223], ["Zn", 0.137, 0.566, 0.7322], ["O", 0.6087, 0.1632, 0.8054], ["O", 0.3305, 0.1106, 0.4929], ["Zn", 0.0015, 0.1987, 0.7907], ["Zn", 0.3766, 0.0247, 0.6136], ["O", 0.1024, 0.5128, 0.0401], ["Zn", 0.0965, 0.1837, 0.6045], ["O", 0.1199, 0.274, 0.2396], ["N", 0.8192, 0.1034, 0.4244], ["O", 0.4463, 0.6391, 0.9238], ["Zn", 0.2669, 0.8913, 0.77], ["Zn", 0.7383, 0.5264, 0.9615], ["O", 0.577, 0.671, 0.6748], ["Zn", 0.6377, 0.4077, 0.2152], ["O", 0.9989, 0.7278, 0.5825], ["Zn", 0.715, 0.9706, 0.9558], ["Zn", 0.3578, 0.0454, 0.1634], ["O", 0.6995, 0.8759, 0.4853], ["Zn", 0.1133, 0.4198, 0.585], ["Zn", 0.2266, 0.4284, 0.3642], ["O", 0.9876, 0.9553, 0.0379], ["O", 0.3729, 0.4773, 0.0428], ["Zn", 0.9671, 0.7579, 0.7291], ["O", 0.4477, 0.5033, 0.5423], ["O", 0.3253, 0.3219, 0.4067], ["Zn", 0.0726, 0.5728, 0.4012], ["Zn", 0.2986, 0.6061, 0.5286], ["Zn", 0.1318, 0.4142, 0.9305], ["O", 0.6342, 0.9049, 0.8296], ["Zn", 0.5215, 0.1739, 0.673], ["O", 0.3803, 0.868, 0.6843], ["O", 0.0127, 0.7236, 0.0114], ["Zn", 0.4529, 0.413, 0.4235], ["Zn", 0.3722, 0.7828, 0.1397], ["N", 0.7686, 0.8329, 0.9995], ["O", 0.4959, 0.252, 0.009], ["O", 0.8093, 0.7579, 0.7264], ["O", 0.231, 0.7138, 0.1222], ["N", 0.6497, 0.5086, 0.0847], ["Zn", 0.3655, 0.5177, 0.8838], ["O", 0.8854, 0.4824, 0.9194], ["Zn", 0.7168, 0.5938, 0.1843], ["Zn", 0.514, 0.5575, 0.0356], ["O", 0.8822, 0.225, 0.0636], ["Zn", 0.1796, 0.1839, 0.9736], ["Zn", 0.9089, 0.6966, 0.3023], ["Zn", 0.5896, 0.9995, 0.1777], ["Zn", 0.9145, 0.8381, 0.9685], ["Zn", 0.2015, 0.0379, 0.4341], ["N", 0.9948, 0.0921, 0.6684], ["O", 0.2957, 0.2379, 0.8731], ["Zn", 0.149, 0.4001, 0.1558], ["O", 0.6083, 0.6595, 0.4099], ["O", 0.1941, 0.3173, 0.0356], ["Zn", 0.3822, 0.4332, 0.2035], ["Zn", 0.2755, 0.2307, 0.2853], ["Zn", 0.7172, 0.2068, 0.0729], ["O", 0.4402, 0.2884, 0.6338], ["Zn", 0.9913, 0.5864, 0.9531], ["Zn", 0.7258, 0.6287, 0.6939], ["Zn", 0.2267, 0.3308, 0.769], ["O", 0.2359, 0.474, 0.8275], ["Zn", 0.9057, 0.0005, 0.7745], ["O", 0.2607, 0.0764, 0.2912], ["Zn", 0.768, 0.8494, 0.6163], ["O", 0.4144, 0.9165, 0.102], ["Zn", 0.9396, 0.4164, 0.7699], ["Zn", 0.4636, 0.4293, 0.673], ["Zn", 0.1422, 0.0772, 0.1825], ["Zn", 0.3217, 0.2515, 0.5438], ["Zn", 0.9635, 0.0889, 0.3747], ["N", 0.2125, 0.8748, 0.9043], ["Zn", 0.5132, 0.5917, 0.3022], ["O", 0.7807, 0.5594, 0.5765], ["Zn", 0.5278, 0.1178, 0.9378], ["O", 0.87, 0.2848, 0.8023], ["Zn", 0.0874, 0.7447, 0.1422], ["O", 0.4836, 0.0916, 0.239], ["O", 0.0592, 0.6555, 0.8193], ["O", 0.795, 0.9934, 0.6627], ["O", 0.0589, 0.1175, 0.9122], ["O", 0.0732, 0.3336, 0.8163], ["O", 0.37, 0.2802, 0.1794], ["Zn", 0.4944, 0.9219, 0.771], ["Zn", 0.2441, 0.5672, 0.0819], ["Zn", 0.6646, 0.0247, 0.7322], ["O", 0.7085, 0.3085, 0.9535], ["Zn", 0.7467, 0.8361, 0.1446], ["Zn", 0.1255, 0.7579, 0.9073], ["Zn", 0.3259, 0.9406, 0.9788], ["O", 0.0012, 0.4928, 0.6597], ["Zn", 0.9273, 0.595, 0.5591], ["Zn", 0.0938, 0.9685, 0.9216], ["O", 0.0935, 0.4163, 0.4332], ["O", 0.6943, 0.6218, 0.8512], ["O", 0.1818, 0.6675, 0.4101], ["Zn", 0.888, 0.4478, 0.3345], ["O", 0.213, 0.5298, 0.6106], ["Zn", 0.7219, 0.7726, 0.8657], ["O", 0.9059, 0.3026, 0.311], ["N", 0.4388, 0.9172, 0.4383], ["O", 0.8187, 0.0695, 0.886], ["N", 0.9245, 0.5786, 0.3944], ["Zn", 0.7458, 0.9869, 0.3717], ["O", 0.498, 0.4477, 0.8182], ["Zn", 0.0535, 0.2834, 0.3792], ["O", 0.671, 0.2522, 0.2151], ["O", 0.9846, 0.8788, 0.8253], ["Zn", 0.4346, 0.798, 0.3591], ["O", 0.7411, 0.4843, 0.3052], ["Zn", 0.9731, 0.9368, 0.1903], ["Zn", 0.7329, 0.5648, 0.4346], ["N", 0.6832, 0.9113, 0.2595], ["Zn", 0.5395, 0.6288, 0.8106], ["N", 0.0019, 0.0736, 0.2315], ["N", 0.24, 0.5009, 0.2342], ["O", 0.3852, 0.7148, 0.498], ["Zn", 0.7762, 0.216, 0.3257], ["Zn", 0.3175, 0.1106, 0.8112], ["Zn", 0.1093, 0.7801, 0.4971], ["Zn", 0.8644, 0.337, 0.9574]]}, "run_times": ["r²SCAN and HSE06 on the channel's crystal in our DFT code (8 atoms): 8 s on 16 vCPUs (Intel Xeon).", "melt, quench and vibrations of the glass with PET-MAD, 6 runs (147 atoms): 2,649 to 4,424 s each on 4 vCPUs (AMD EPYC).", "r²SCAN relaxation of the glass in our DFT code, with no result: 371 s on 16 vCPUs (AMD EPYC).", "r²SCAN relaxation of the glass in our DFT code, 5 runs (147 atoms): 238 to 810 s each on 16 vCPUs (AMD EPYC, Intel Xeon).", "levels of the glass in our DFT code, once with HSE06 and twice with dielectric-dependent PBE0, 5 runs (147 atoms): 733 to 990 s each on 16 vCPUs (AMD EPYC).", "melt and quench of the insulator on the channel with PET-MAD, 10 runs (318 atoms): 708 to 2,526 s each on 16 vCPUs (AMD EPYC, Intel Xeon).", "r²SCAN relaxation of the stack in our DFT code, 10 runs (414 atoms): 269 to 983 s each on 16 vCPUs (AMD EPYC, Intel Xeon)."]}